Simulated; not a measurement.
{"formula": "MgZr2Co2", "space_group": "Immm", "property": "orbital make-up of the electronic states", "method": {"name": "r²SCAN, with Löwdin's projections of the states", "program": "our DFT code", "known_error": "In our tests on 61 crystals, our DFT code and VASP agreed within 0.05 eV on a centre and 1 point on a share nine times in ten, but another choice of orbitals often changes a share by 10 to 60% of itself, and typically moves a centre by 0.1 eV, or by 0.3 for an early metal's d and 0.7 for a metal's p."}, "notes": ["Our DFT code projects the states on free atoms' orbitals, made orthogonal by Löwdin's method, and our own script averages over energy, so counts and shares are approximate.", "A shell's centre is the mean energy of the middle 80% of its filled states, over all its element's atoms, and its marks are the means around their 10% and 90% points. Its count includes its share of the bonds, so a formally empty shell has one too.", "Energies are from the Fermi level, and states are counted down to −12 eV, or −17 for Zr 4d. A shell may have gaps between its marks, so its centre is a mean and needn't be a level. Weight in a distant band can pull a mark far out, and the centre too.", "Densities of states are of both spins, and are converged to about 5%, except beside narrow peaks and in dips. Those at the Fermi level are averaged over about 0.1 eV, so beside a steep edge they take in its tail.", "The rest of the states lies in shells that aren't named, such as most elements' outer s, or in no orbital, as between the atoms. Most metals' empty p shells aren't projected on, so their neighbours' counts and shares take in part of that weight.", "The remaining notes are on the crystal's structure and ground state.", "r²SCAN puts the magnetic metals Cr, Fe and Co too low in energy beside many of their compounds, so one that has been made can seem unstable, most of all where that element is among its competing phases.", "r²SCAN can give a metal moments that are too large, or that the real one lacks, and can choose the wrong order."], "values": {"filled_shells": {"Zr 4d": {"electrons_per_atom": 3.3, "centre_eV": -2.05, "lower_mark_eV": -3.9, "upper_mark_eV": -0.4}, "Co 3d": {"electrons_per_atom": 7.9, "centre_eV": -2.13, "lower_mark_eV": -3.4, "upper_mark_eV": -1.0}}, "states_at_the_fermi_level_per_eV_per_atom": 0.57, "mean_states_per_eV_per_atom_in_ranges_from_the_fermi_level": {"−1.5 to 0 eV": 0.95, "−0.3 to 0 eV": 0.68, "0 to 0.3 eV": 0.6, "0 to 1.5 eV": 0.92}, "shares_at_the_fermi_level_percent": {"Zr 4d": 49, "Co 3d": 28, "the rest": 23}, "states_at_the_fermi_level_per_eV_per_atom_of_its_element": {"Zr 4d": 0.69, "Co 3d": 0.4}}, "structure": {"cell": {"a": 4.337, "b": 5.301, "c": 7.369}, "sites": [["Mg", "2a", 0, 0, 0], ["Zr", "4j", 0.5, 0, 0.2887], ["Co", "4h", 0, 0.2089, 0.5]], "relaxed_in": "r²SCAN", "starting_structure": "a calculated one from the Alexandria database"}, "ground_state": {"method": "r²SCAN", "program": "our DFT code", "energy_above_hull_meV_per_atom": 144, "magnetic_order": "antiferromagnetic"}, "notes_on_the_results": {"notes": ["Within 1.5 eV of the Fermi level the density of states, per eV and atom and averaged over about 0.1 eV, is highest (1.87) at the lower end of that range. Within 1.5 eV of the Fermi level it is lowest (0.53) at +0.10 eV."]}, "run_times": {"this_property": ["Our DFT code, r²SCAN single point with density of states (10 atoms, 280 k-points, 1,755-point k-mesh for the density of states, spin-polarised): 31 s on 16 vCPUs (AMD EPYC)."]}}